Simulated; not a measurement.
{"film": "amorphous SiO₂ of ordinary density, built by bond switching", "guest": "Ba", "charge": "+2", "method": "Plane-wave PAW DFT in our DFT code, at Γ, in fixed periodic cells with one added atom of the guest. Many starts were proposed by a learned potential, and r²SCAN found every structure here, with a cutoff of 330 eV, coarse grids and a held total spin. Energies are single points at those structures, with a free spin and the program's search for lower electronic states, in r²SCAN, r²SCAN+rVV10 and PBEsol at 570 eV, and in HSE06 and DD-PBE0 at 510 eV. (The cutoffs are smooth, and the program's warnings quote their upper ends, 10% higher.) Another method may prefer another site, spin or path than r²SCAN's. DD-PBE0 is PBE0 with 1/ε∞ of exact exchange, here 0.47. A full shell with a wide gap was tested for a magnetic state only in r²SCAN. There is no spin–orbit coupling, and no thermal or zero-point term. A cell's highest filled and lowest empty Kohn–Sham levels are given where they lie at the guest, shifted for its images, which can put them outside the gap.", "cells": "The film is modelled by 5 periodic cells, with no surface, which were chosen from 12 for a low energy and a wide gap. Each was built from chosen groups, with no dangling bond, by Wooten, Winer and Weaire's bond switching on our own rough springs, at a chosen 2.2 g/cm³, so its chemistry is assumed, and a deposited film has more defects. The learned potential PET-MAD-S 1.6 then relaxed each, with or without a brief anneal, and kept whichever of 50 or more local disturbances lowered it, and r²SCAN+rVV10 relaxed it to zero stress. This record uses 2 of them.", "check_against_measurements": "This film and charge haven't been checked. In the method's main check, which it missed, singly charged ions' barriers in SiO₂ and As₂Se₃ were about a quarter too low. Six looser comparisons were from 56% too low to 31% too high, and four disputed or doubtful measurements were missed by factors of 2 to 9.", "known_errors": "Cells' barriers scatter by a median 21% of their mean. A missed chain leaves a barrier too high, and a missed site too low. Searched twice as hard from another seed, 11 barriers under 2.8 eV moved by a mean of 7% (37% at worst). Higher ones are usually too high: 11 moved by a mean of 12% (39% at worst), mostly downwards. The RPA, at r²SCAN's structures, differed from 113 full shells' barriers by a mean of 4%, and VASP's r²SCAN from 14 barriers by 1%. In cells four times as large, 9 barriers at charge +1 moved by a mean of 1.4%, and 3 other saddles weren't found again. Real films have rarer and deeper traps, and other defects, than a few small cells do.", "film_alone": {"atoms_in_a_cell": {"Si": 36, "O": 72}, "density_g_per_cm3": 2.27, "r²SCAN_permittivity_at_Γ_as_a_median_of_three_cells": {"static": 3.81, "optical": 2.13}, "gap_at_Γ_eV": {"r²SCAN": 6.45, "r²SCAN+rVV10": 6.32, "PBEsol": 5.72, "HSE06": 7.55, "DD-PBE0": 10.63}}, "definitions": "A cell's barrier is the highest top on the lowest chain of hops found that takes the guest from its lowest site to a site at least 10 Å away, and counts from the lowest site. The search, in r²SCAN, pulled the guest from the low sites in many directions, ran elastic bands between some of them, converged the saddles that mattered, and relaxed to both sides of each. The other methods were run only at the first site and r²SCAN's one or two highest tops, so they can miss their own highest. It's that atom's own barrier, with no field and no other defect. The charge is the whole cell's, and the barrier has no correction for its images. The film's strain energy is that of its atoms as they stand, with the guest taken away, over the untouched film. Its lasting change compares the last site with the first, each emptied and relaxed. Two of the film's atoms count as bonded up to 0.33 Å over their covalent radii's sum, unless both are Si, Ge, B or P and they share two or more N, O or C neighbours. A bond is listed as broken or made only if their distance also changes by over 0.5 Å, and a metal's contacts with metals, Si or Ge aren't listed.", "this_charge's_mean_energy_over_the_stablest_at_mid-gap_eV": {"r²SCAN": 0.0, "HSE06": 0.0}, "mean_barrier_eV": {"r²SCAN": 1.41, "r²SCAN+rVV10": 1.42, "PBEsol": 1.25, "HSE06": 1.4, "DD-PBE0": 1.44}, "methods_spread_percent_of_r²SCAN's": 13, "methods_agree_on_the_cells'_order": true, "rates": {"about": "log₁₀ of the rate a second of such a move, from each method's mean barrier, with an assumed prefactor of 10¹³ a second, no field, and the film and the charge unchanged. An error of 0.2 eV is 1.5 powers of ten at 400 °C.", "100 °C": {"r²SCAN": -6.0, "r²SCAN+rVV10": -6.2, "PBEsol": -3.9, "HSE06": -5.9, "DD-PBE0": -6.4, "r²SCAN's_slowest_and_fastest_cells": [-11.6, -0.6]}, "400 °C": {"r²SCAN": 2.4, "r²SCAN+rVV10": 2.4, "PBEsol": 3.6, "HSE06": 2.5, "DD-PBE0": 2.2, "r²SCAN's_slowest_and_fastest_cells": [-0.6, 5.5]}}, "by_cell": {"cell 1": {"search": "257 pulls and 9 bands met 22 sites and 8 converged saddles, in 4,879 force calls, of which the last 3,662 gained little or nothing.", "barrier_eV": {"r²SCAN": 1.01, "r²SCAN+rVV10": 1.05, "PBEsol": 0.93, "HSE06": 0.95, "DD-PBE0": 1.03}, "r²SCAN": {"lowest_site": {"film's_bonds_changed": "none", "neighbours_Å": "O 2.75, O 2.78, O 2.86, O 2.94, O 2.95, O 2.99, O 3.09", "guest's_Bader_charge_e": 1.76, "cell's_moment_μB": 0, "film's_strain_energy_eV": 0.98, "atoms_within_3.6_Å_of_the_guest_xyz": "O 2.01 0.36 -1.85; O -1.49 2.23 0.72; O 2.07 -1.69 1.01; O 0.91 -2.58 -1.07; O -1.53 -1.98 -1.56; O -0.18 2.65 -1.37; O 2.58 1.69 0.23; O 1.29 2.32 2.35; Si -1.57 3.11 -0.64; O -1.47 1.26 3.02; Si 2.86 1.69 -1.37"}, "highest_top": {"distance_from_the_lowest_site_Å": 6.3, "film's_bonds_changed_since_then": "none", "neighbours_Å": "O 2.69, O 2.74, O 2.80, O 2.82, O 3.21", "guest's_Bader_charge_e": 1.78, "cell's_moment_μB": 0, "lowest_empty_level": {"over_the_film's_valence_edge_eV": 4.1, "share_on_the_guest": 0.38}, "film's_strain_energy_eV": 1.05, "atoms_within_3.6_Å_of_the_guest_xyz": "O -0.22 2.12 1.65; O 0.22 -2.73 0.19; O 0.32 -1.80 -2.12; O 0.89 2.58 -0.73; O -0.80 -2.00 2.37; Si -0.34 -3.07 -1.31; Si 0.13 3.34 0.55; Si 0.47 -2.87 1.81; O 1.84 -2.09 2.15"}, "hops": [{"top_eV": 0.87, "neighbours_at_the_top_Å": "O 2.61, O 2.64, O 2.76, O 2.88, O 3.20, O 3.22", "next_site_eV": 0.55, "neighbours_there_Å": "O 2.74, O 2.79, O 2.94, O 2.94", "guest_moves_Å": 6.3, "film's_largest_move_Å": 0.3, "lesser_sites_passed": 1}, {"top_eV": 1.01, "neighbours_at_the_top_Å": "O 2.69, O 2.74, O 2.80, O 2.82, O 3.21", "next_site_eV": 0.24, "neighbours_there_Å": "O 2.75, O 2.83, O 2.85, O 2.91, O 2.95, O 2.95, O 3.00, O 3.40", "guest_moves_Å": 6.5, "film's_largest_move_Å": 0.3, "lesser_sites_passed": 1}, {"top_eV": 0.96, "neighbours_at_the_top_Å": "O 2.59, O 2.65, O 2.77, O 2.88, O 3.11, O 3.14, O 3.39", "next_site_eV": 0.66, "neighbours_there_Å": "O 2.65, O 2.73, O 2.81, O 2.83, O 3.07, O 3.16, O 3.26, O 3.32, O 3.33", "guest_moves_Å": 5.7, "film's_largest_move_Å": 0.2, "lesser_sites_passed": 2}], "film's_bonds_changed_at_the_end": "none", "lasting_change_in_the_film_eV": 0.0}}, "cell 2": {"search": "295 pulls and 6 bands met 20 sites and 9 converged saddles, in 5,472 force calls, of which the last 3,649 gained little or nothing.", "barrier_eV": {"r²SCAN": 1.82, "r²SCAN+rVV10": 1.78, "PBEsol": 1.57, "HSE06": 1.85, "DD-PBE0": 1.85}, "r²SCAN": {"lowest_site": {"film's_bonds_changed": "none", "neighbours_Å": "O 2.67, O 2.79, O 2.84, O 2.93, O 2.93, O 3.01, O 3.08", "guest's_Bader_charge_e": 1.75, "cell's_moment_μB": 0, "film's_strain_energy_eV": 0.98, "atoms_within_3.6_Å_of_the_guest_xyz": "O 2.01 -1.61 -0.71; O -0.89 2.61 0.37; O -2.29 0.51 -1.61; O 0.82 1.48 -2.39; O -2.72 -1.02 0.39; O 0.67 -0.90 -2.79; O -1.37 1.25 2.46; Si -3.35 0.30 -0.37; Si -2.09 2.33 1.46; O 2.79 -1.11 1.79; Si 2.00 -1.73 -2.37"}, "highest_top": {"distance_from_the_lowest_site_Å": 6.5, "film's_bonds_changed_since_then": "none", "neighbours_Å": "O 2.53, O 2.61, O 2.68, O 2.74, O 2.77, O 2.81, O 3.24", "guest's_Bader_charge_e": 1.69, "cell's_moment_μB": 0, "film's_strain_energy_eV": 1.79, "atoms_within_3.6_Å_of_the_guest_xyz": "O -0.05 2.23 1.18; O -0.60 -2.54 0.02; O 1.61 -0.80 -1.99; O 0.74 0.20 2.63; O -0.81 -1.29 -2.31; O 0.10 1.18 -2.54; Si 0.38 -0.37 -3.00; Si -0.21 1.57 2.66; O -1.18 -1.51 2.62; Si -1.01 -2.75 -1.57; O -1.73 1.03 2.65; O 1.03 -2.46 2.03; Si 0.37 -1.38 3.05; O -0.46 3.29 -1.06"}, "hops": [{"top_eV": 0.5, "neighbours_at_the_top_Å": "O 2.62, O 2.63, O 2.79, O 2.83", "next_site_eV": 0.24, "neighbours_there_Å": "O 2.62, O 2.74, O 2.82, O 2.84, O 2.87, O 2.89, O 3.03", "guest_moves_Å": 2.3, "film's_largest_move_Å": 0.2}, {"top_eV": 0.52, "neighbours_at_the_top_Å": "O 2.75, O 2.89, O 2.94, O 3.30, O 3.32", "next_site_eV": 0.1, "neighbours_there_Å": "O 2.75, O 2.84, O 2.94, O 2.95, O 3.00, O 3.13, O 3.26", "guest_moves_Å": 4.2, "film's_largest_move_Å": 0.3, "lesser_sites_passed": 2}, {"top_eV": 1.82, "neighbours_at_the_top_Å": "O 2.53, O 2.61, O 2.68, O 2.74, O 2.77, O 2.81, O 3.24", "next_site_eV": 0.26, "neighbours_there_Å": "O 2.67, O 2.77, O 2.79, O 2.90, O 2.90, O 2.97, O 3.17", "guest_moves_Å": 7.3, "film's_largest_move_Å": 0.2, "lesser_sites_passed": 1}, {"top_eV": 0.78, "neighbours_at_the_top_Å": "O 2.67, O 2.78, O 2.80, O 2.82, O 2.85, O 2.91, O 3.29", "next_site_eV": 0.23, "neighbours_there_Å": "O 2.81, O 2.82, O 2.85, O 2.96, O 3.00, O 3.02, O 3.04, O 3.10, O 3.12, O 3.36", "guest_moves_Å": 4.9, "film's_largest_move_Å": 0.2, "lesser_sites_passed": 1}], "film's_bonds_changed_at_the_end": "none", "lasting_change_in_the_film_eV": 0.0}}}, "run_times": ["further relaxations at one charge, in r²SCAN at the searches' cutoff, in our DFT code, 2 runs (109 atoms): 46 to 49 s each on one H100.", "a stretch of the search for hops, in r²SCAN at the searches' cutoff, in our DFT code, 2 runs (109 atoms): 487 to 532 s each on one H100.", "single points in r²SCAN, with the search for lower states, in our DFT code, 5 runs (108 to 109 atoms): 119 to 355 s each on 8 vCPUs (AMD EPYC 9755).", "single points in r²SCAN, then r²SCAN+rVV10, then PBEsol, with the search for lower states, in our DFT code, 5 runs (109 atoms): 77 to 106 s each on 8 vCPUs (AMD EPYC 9755).", "single points in HSE06, then DD-PBE0, with the search for lower states, in our DFT code, 5 runs (109 atoms): 16 to 19 s each on one H100.", "relaxations of the film with the guest taken out, in r²SCAN at the searches' cutoff, in our DFT code, 2 runs (108 atoms): 110 to 131 s each on 4 vCPUs (AMD EPYC 9755)."]}